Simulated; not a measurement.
{"formula": "BaRuIrGe2", "space_group": "I-4m2", "property": "phonon-limited electrical resistivity", "method": {"name": "Harmonic phonons and their coupling to the electrons by linear response in PBEsol, with spin–orbit coupling, and then the Boltzmann equation, whose result our own script scales to the converged plasma energy", "program": "dft", "known_error": "In our tests on 16 heavy metals it gave 0.6 to 1.3 times the measured resistivities, and typically 0.85 times."}, "notes": ["The mesh of phonons stands for a supercell 12 Å wide. The electrons' smearing of 0.4 eV, with which the phonons were calculated, can hide a weak charge-density wave. For the sums over the Fermi surface, the phonons and their coupling were interpolated onto a much denser mesh.", "The resistivity that is given without an axis is the inverse of the conductivity's mean over directions, the mean free path is a mean too, and the plasma energy a root mean square.", "In our tests on 19 superconductors, which were without spin–orbit coupling, λ in PBEsol missed the value inferred from experiment by a factor of 1.4 on average.", "It's in PBEsol since we don't run r²SCAN's linear response with spin–orbit coupling."], "caution": "Some of these results are doubtful; see the notes after them.", "structure": {"cell": {"a": 4.291, "c": 11.427}, "sites": [["Ba", "2a", 0, 0, 0], ["Ru", "2c", 0, 0.5, 0.25], ["Ir", "2d", 0, 0.5, 0.75], ["Ge", "4e", 0, 0, 0.3512]], "relaxed_in": "r²SCAN", "starting_structure": "a calculated one from the Alexandria database"}, "values": {"resistivity_300K_microohm_cm": 23, "resistivity_by_axis_300K_microohm_cm": {"a": 35, "c": 14}, "resistivity_rise_300K_percent_per_K": 0.36, "resistivity_77K_microohm_cm": 4.1, "resistivity_of_8nm_wire_along_best_of_three_axes_300K_microohm_cm": 24, "current_weighted_mean_free_path_300K_nm": 9.5, "drude_lifetime_300K_fs": 18, "electronic_thermal_conductivity_by_wiedemann_franz_300K_W_per_m_K": 32, "plasma_energy_eV": 3.5, "plasma_energy_by_axis_eV": {"a": 2.9, "c": 4.4}, "root_mean_square_fermi_speed_1e6_m_per_s": 0.5, "states_of_both_spins_at_fermi_level_per_eV_per_atom": 0.38, "electron_phonon_coupling_lambda": 0.24, "transport_electron_phonon_coupling": 0.24, "phonon_energy_below_which_half_of_the_transport_coupling_lies_meV": 12, "phonon_energy_below_which_half_of_the_resistivity_at_77K_lies_meV": 10}, "ground_state": {"method": "r²SCAN", "program": "dft", "energy_above_hull_meV_per_atom": 0, "magnetic_order": "none"}, "notes_on_the_results": {"notes": ["The values aren't for the structure given, but for the one to which it relaxes again in PBEsol without spin–orbit coupling, where its volume is 4.3% smaller and its cell's proportions change by 2%.", "In μΩ cm, the resistivity is 1207 times the transport coupling, λ_tr, over the square of the plasma energy in eV, times 0.96 for how fully 300 K excites the phonons, and times 0.99 for the rest: the current favours the states that scatter least, and the bands change within kT of the Fermi level. The rise with temperature and the value at 77 K are by Ziman's formula, which at 77 K lay 10 to 80% above the full Boltzmann equation in our tests.", "The wire is a square one along c, the best of three directions at right angles, whose walls scatter every electron diffusely. Wires in other directions may differ: in our two tests on cubic metals, they gave up to 7% more in NiAl, and about twice as much in ReO₃.", "The mean free path isn't scaled to the converged plasma energy, and its convergence with the mesh for the Fermi surface wasn't checked. With an eighth of the points on the mesh for the Fermi surface, the resistivity comes out within 1%, and the wire's differs by 1%. The full mesh's density of states is within 3% of the converged one. The phonons' own mesh wasn't refined. At q = (0.5, 0, 0.5) in the reciprocal axes of the cell that is given, where a distortion would double the primitive cell, the phonons are merely interpolated, so an instability there could be missed."]}, "run_times": {"this_property": ["PBEsol single point, 2 runs (5 atoms): 4 s (100 k-points) and 12 s (864 k-points) on 4 vCPUs (Intel Xeon).", "PBEsol relaxation (5 atoms, 400 k-points, 6 steps): 13 s on 4 vCPUs (Intel Xeon).", "PBEsol+SOC DFPT electron–phonon coupling with its ground state, Boltzmann resistivity and Eliashberg equations (5 atoms, 432 k-points, 16-point q-mesh, 8,192-point fine k- and q-mesh): 1.8 h on 60 vCPUs (Intel Xeon).", "Together these used 109 vCPU-hours."]}}